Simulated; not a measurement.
{"formula": "CuPdScO4", "space_group": "Imma", "property": "spin–orbit splittings at the band edges", "method": {"name": "r²SCAN with spin–orbit coupling", "program": "dft", "known_error": "In our tests on 11 semiconductors with no atom heavier than tellurium, r²SCAN's split-off energies were typically 5% under the measured ones (in Carrier and Wei, arXiv:cond-mat/0403409), while its gaps are usually too narrow, and its spin splittings have had only one test against measurement (Sakano et al., arXiv:1205.3005)."}, "notes": ["The bands, and so the gap, were made self-consistent with spin–orbit coupling, with no atom moved.", "The crystal has an inversion, which with time reversal keeps every level twofold, so no band's spins are split.", "Coordinates of k are in the reciprocal axes of the conventional cell.", "The remaining notes are on the crystal's structure and ground state.", "r²SCAN binds monovalent Cu in oxides too weakly against divalent Cu and the metal, by about 0.1 eV for each Cu atom in our test against measurement. So it makes Cu₂O unstable against CuO and Cu, though the real one is stable.", "r²SCAN puts Cu's and Ag's filled d levels too high, so such a compound's gap is typically 0.8 to 1.5 eV too narrow, and can close."], "structure": {"cell": {"a": 6.102, "b": 6.202, "c": 8.495}, "sites": [["Cu", "4e", 0, 0.25, 0.6237], ["Pd", "4c", 0.25, 0.25, 0.25], ["Sc", "4a", 0, 0, 0], ["O", "8h", 0, 0.0233, 0.2503], ["O", "8i", 0.229, 0.25, 0.0083]], "relaxed_in": "r²SCAN", "starting_structure": "a calculated one from the Alexandria database"}, "values": {"r²SCAN_gap_without_the_coupling_eV": 0.25, "r²SCAN_gap_with_the_coupling_eV": 0.23, "valence_top_at": "Γ", "conduction_bottom_at": "near k = (0.42, 0.48, 0)", "valence_split_off_energy_eV": 0.11, "valence_spin_splitting_meV": 0, "valence_spin_splitting_coefficient_α_eV_Å": 0, "conduction_spin_splitting_meV": 0, "conduction_spin_splitting_coefficient_α_eV_Å": 0}, "ground_state": {"method": "r²SCAN", "program": "dft", "energy_above_hull_meV_per_atom": 123, "magnetic_order": "none"}, "notes_on_the_results": {"notes": ["Without the coupling, the valence edge at Γ has three levels within 101 meV. With it, the second pair of levels there lies 108 meV lower than the first, and the third 159 meV lower. That fits one threefold level which the crystal field has split, with a split-off energy of 106 meV, though the levels' orbitals weren't examined. The coupling has the reverse of its sign in p orbitals, so papers often give this energy a minus sign.", "Without the coupling, the conduction edge isn't a threefold level that lies clear of the other bands, so it gets no split-off energy."]}, "run_times": {"this_property": ["r²SCAN+SOC single point with band energies (14 atoms, 108 k-points, with a search for the band edges over many further k-points): 16 s on 16 vCPUs (Intel Xeon)."]}}